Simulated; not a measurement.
{"formula": "La2Ni4InP3", "space_group": "P-4m2", "property": "plasma frequency and Fermi velocity", "method": {"name": "r²SCAN", "program": "The DFT code and BoltzTraP2 26.3.1", "known_error": "In our tests on 28 metals, its plasma frequencies missed the measured ones by 13% in the median and were mostly too high, most of all in the magnets Fe and FeSn, at 1.7 and 2.6 times the measured."}, "notes": ["BoltzTraP2 interpolated the bands from 135 irreducible k-points. The sums over the Fermi surface are at 300 K, without spin–orbit coupling. The plasma frequency is Drude's, unscreened. All electrons are taken to have one mean free path λ, which isn't calculated. Correlations that make electrons heavier are left out."], "values": {"plasma_frequency_eV": 3.6, "rms_fermi_velocity_1e5_m_per_s": 4.21, "resistivity_times_mean_free_path_1e-16_ohm_m2": 16.9, "lowest_plasma_frequency_eV": 2.87, "highest_plasma_frequency_eV": 3.91, "resistivity_times_mean_free_path_along_best_axis_1e-16_ohm_m2": 14.5, "resistivity_times_mean_free_path_along_worst_axis_1e-16_ohm_m2": 25.7}, "structure": {"cell": {"a": 4.082, "c": 9.867}, "sites": [["La", "2g", 0, 0.5, 0.232], ["Ni", "1a", 0, 0, 0], ["Ni", "1b", 0.5, 0.5, 0], ["Ni", "2g", 0, 0.5, 0.6473], ["In", "1c", 0.5, 0.5, 0.5], ["P", "1d", 0, 0, 0.5], ["P", "2g", 0, 0.5, 0.8787]], "relaxed_in": "r²SCAN", "starting_structure": "a calculated one from the Alexandria database"}, "ground_state": {"method": "r²SCAN", "program": "dft", "energy_above_hull_meV_per_atom": 116, "magnetic_order": "none"}, "notes_on_the_results": {"notes": ["The plasma frequency is 3.91 eV in the ab plane and 2.87 along c, with a root mean square of 3.60. On their own k-mesh, these sums have 0.46 states per eV and atom at the Fermi level.", "The resistivity times λ is 14.5 × 10⁻¹⁶ Ω m² in the ab plane and 25.7 along c, with a harmonic mean of 16.9."]}, "run_times": {"this_property": ["r²SCAN single point with band energies (10 atoms, 256 k-points, bands at 56 k-points): 44 s on 4 vCPUs (Intel Xeon).", "r²SCAN single point with band energies, 2 runs (10 atoms, 256 k-points): 20 s (bands at 135 k-points) and 42 s (bands at 320 k-points) on 16 vCPUs (Intel Xeon).", "BoltzTraP2, band interpolation and Boltzmann transport, 2 runs (10 atoms, 6 bands): 3 s (56 irreducible k-points) and 3 s (135 irreducible k-points) on 4 vCPUs (Intel Xeon).", "Together these used 20 vCPU-minutes."]}}